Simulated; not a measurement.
{"formula": "C35H27N3O2", "space_group": "C2", "property": "band gap", "method": {"name": "HSE06, without phonons or spin–orbit coupling, but for the values that name the coupling", "program": "dft", "known_error": "In our tests on crystals of molecules or rare-gas atoms, HSE06's gap was 2 to 4.6 eV narrower than our G₀W₀'s and 3.8 narrower than one measured band gap, though 0.3 above one edge of absorption."}, "notes": ["Coordinates of k are in the reciprocal axes of the conventional cell."], "structure": {"cell": {"a": 19.157, "b": 6.472, "c": 13.752, "beta": 130.62}, "sites": [["C", "2a", 0, 0, 0], ["C", "4c", 0.0041, 0.6743, 0.921], ["C", "4c", 0.0059, 0.8902, 0.919], ["C", "4c", -0.0034, 0.5553, 0.1708], ["C", "4c", 0.0057, 0.3172, 0.2931], ["C", "4c", 0.016, 0.5359, 0.3491], ["C", "4c", 0.0767, 0.0404, 0.6867], ["C", "4c", 0.0808, 0.2076, 0.754], ["C", "4c", 0.1129, 0.5858, 0.4685], ["C", "4c", 0.1584, 0.4536, 0.5741], ["C", "4c", 0.157, 0.9458, 0.7272], ["C", "4c", 0.1588, 0.7588, 0.4742], ["C", "4c", 0.1664, 0.2792, 0.8624], ["C", "4c", 0.2053, 0.1649, 0.3122], ["C", "4c", 0.2491, 0.4925, 0.6828], ["C", "4c", 0.2422, 0.0184, 0.8352], ["C", "4c", 0.2466, 0.1857, 0.9028], ["C", "4c", 0.2492, 0.7982, 0.5836], ["H", "2a", 0, 0.1679, 0], ["H", "4c", 0.0111, 0.9702, 0.8549], ["H", "4c", 0.01, -0.0169, 0.6028], ["H", "4c", 0.0333, 0.5594, 0.6366], ["H", "4c", 0.0653, 0.2214, 0.365], ["H", "4c", 0.1239, 0.3177, 0.5717], ["H", "4c", 0.1245, 0.8611, 0.3925], ["H", "4c", 0.1534, 0.815, 0.6749], ["H", "4c", 0.1346, 0.1969, 0.2282], ["H", "4c", 0.1706, 0.4086, 0.916], ["H", "4c", 0.1876, 0.7448, 0.0127], ["H", "4c", 0.1952, 0.4442, 0.1333], ["H", "4c", 0.2162, 0.4339, 0.4132], ["H", "4c", 0.2162, 0.8877, 0.2364], ["O", "4c", 0.0108, 0.6712, 0.7537], ["N", "2a", 0, 0.5665, 0], ["N", "4c", 0.006, 0.3606, 0.1885]], "relaxed_in": "r²SCAN+rVV10", "starting_structure": "a measured one from the Crystallography Open Database"}, "values": {"band_gap_eV": 4.19, "gap_type": "direct", "valence_top_at": "Γ", "conduction_bottom_at": "Γ", "least_direct_gap_eV": 4.19, "band_gap_with_spin_orbit_eV": 4.19}, "ground_state": {"method": "r²SCAN+rVV10", "program": "dft", "energy_above_hull_meV_per_atom": 208, "band_gap_eV": 3.39, "magnetic_order": "none"}, "notes_on_the_results": {"notes": ["The conduction bands are as low at the zone-boundary point k = (0, 0, 0.5), to within 0.01 eV.", "Spin–orbit coupling doesn't change the gap in r²SCAN on this structure, and so is taken not to change HSE06's.", "The remaining notes are on the crystal's structure and ground state.", "Its volume ends 7% smaller than in the measured structure from which it began. The calculation leaves out thermal and zero-point expansion."]}, "run_times": {"this_property": ["HSE06 single point with band energies (67 atoms, 12 k-points, bands at 4 k-points): 93 s on 32 vCPUs (Intel Xeon).", "r²SCAN single point, 2 runs (67 atoms): 10 s (24 k-points) and 47 s (72 k-points) on 16 vCPUs.", "r²SCAN single point with band energies, 2 runs (67 atoms, 24 k-points): 37 s (bands at 20 k-points) and 86 s (bands at 60 k-points) on 16 vCPUs (Intel Xeon).", "r²SCAN+SOC single point with band energies (67 atoms, 24 k-points, with a search for the band edges over many further k-points): 99 s on 16 vCPUs (AMD EPYC).", "Together these used 2.1 vCPU-hours.", "Of these, the runs added for a study of the band edges with spin–orbit coupling (methods run: r²SCAN, r²SCAN+SOC) used 74 vCPU-minutes.", "A calculation may also rest on runs that weren't added for it."]}}